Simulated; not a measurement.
{"formula": "Rb5Se3", "space_group": "I4/m", "property": "electric field gradients and quadrupole couplings", "method": {"name": "r²SCAN+rVV10", "program": "dft", "known_error": "In our tests on 74 crystals, 83 quadrupole couplings of various elements lay typically 10% from the measured ones, and within 25% four times in five, though small ones can be far off."}, "notes": ["The gradients are for atoms at rest. Vzz is the tensor's principal value of largest size. A coupling is the size of eQVzz/h, for the isotope's tabulated quadrupole moment Q (Stone, IAEA, INDC(NDS)-0833, 2021). A site's number counts its element's sites in the structure's order."], "caution": "Some of these results are doubtful; see the notes after them.", "structure": {"cell": {"a": 13.352, "c": 6.298}, "sites": [["Rb", "4d", 0, 0.5, 0.25], ["Rb", "8h", 0.0877, 0.2148, 0], ["Rb", "8h", 0.2741, 0.4076, 0], ["Se", "4e", 0, 0, 0.3076], ["Se", "8h", 0.1548, 0.6566, 0]], "relaxed_in": "r²SCAN+rVV10", "starting_structure": "a guess, made by putting other elements into another crystal's structure, and relaxing or resizing it with learned potentials"}, "values": {"sites": {"Rb1": {"Vzz_1e21_V_per_m2": 8.2, "asymmetry": 0.0, "Vzz_axis": "along c (towards a neighbouring Rb)", "isotope": "87Rb", "quadrupole_coupling_size_MHz": 26.5, "highest_NQR_line_MHz": 13.2}, "Rb2": {"Vzz_1e21_V_per_m2": 3.46, "asymmetry": 0.93, "Vzz_axis": "at right angles to c", "isotope": "87Rb", "quadrupole_coupling_size_MHz": 11.2, "highest_NQR_line_MHz": 6.33}, "Rb3": {"Vzz_1e21_V_per_m2": 2.66, "asymmetry": 0.71, "Vzz_axis": "at right angles to c", "isotope": "87Rb", "quadrupole_coupling_size_MHz": 8.59, "highest_NQR_line_MHz": 4.64}, "Se1": {"Vzz_1e21_V_per_m2": 63.0, "asymmetry": 0.0}, "Se2": {"Vzz_1e21_V_per_m2": -4.44, "asymmetry": 0.5}}}, "ground_state": {"method": "r²SCAN+rVV10", "program": "dft", "energy_above_hull_meV_per_atom": 0, "magnetic_order": "none"}, "notes_on_the_results": {"notes": ["Where the asymmetry is near 1, Vzz's sign and axis say little.", "The remaining notes are on the crystal's structure and ground state.", "At its size, the gap in r²SCAN+rVV10 is typically 20 to 40% too narrow, by our tests, and can be under half the real one."]}, "run_times": {"this_property": ["r²SCAN+rVV10 single point with electric field gradients (16 atoms, 81 k-points): 15 s on 16 vCPUs (Intel Xeon)."]}}